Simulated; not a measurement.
{"material": "amorphous Sb₃₉Ge₂₈Se₃₃", "family": "infrared chalcogenide glasses", "design": {"base": "Sb", "second": "Ge", "second_percent": 28, "third": "Se", "third_percent": 33, "fourth": null, "fourth_percent": 0}, "nominal_atomic_percent": {"Ge": 28.0, "Sb": 39.0, "Se": 33.0}, "method": "One cell of this glass, which learned potentials quenched from the melt and DFT then relaxed. One cell's values scatter about the glass's. The melts were cooled under a load, which was chosen to bring six trial glasses near their measured densities. So fast a quench leaves more disorder than a real glass has, and the composition may really crystallise or unmix. The cells were relaxed in r²SCAN+rVV10 at one k-point, without spin, first by VASP and then more tightly by our DFT code, which moved this cell's atoms by up to 0.09 Å. The density, the neighbours, the spectrum and HSE06's levels are our DFT code's, of the cells as it left them. The moduli, the formation energy and any dielectric constant are VASP's, of the cells as VASP had left them. A cell counts as relaxed if no force is over 0.15 eV/Å. A learned potential proposes how the ions follow a strain or a field, and directions in which it slides are pinned. That can leave one cell's modulus a fifth too high. The moduli are Voigt's averages, an upper bound. Neighbours are counted within 0.4 Å of the sum of their covalent radii but not across four-membered rings, and their means are over the atoms. The mean bond length averages each kind of bond's median. The formation energy is from the elements' crystals and molecules, whose runs had their own cutoff and k-meshes, with no correction. The electrons' responses are plain r²SCAN's. The spectrum is our DFT code's, of independent electrons on a 2×2×2 mesh, with the empty bands raised by HSE06's shift. Tauc's line is fitted where α is 100,000 to 400,000 per cm. The index is at 1550 nm, from that spectrum alone. The index leaves out the defects' absorption, below the Tauc gap or under 0.25 eV in r²SCAN. A nearly gapless cell's index can be a fifth from the others'. In plain r²SCAN this cell's gap is 0.28 eV at Γ, but 0.08 eV on the spectrum's mesh, so a gap at Γ overstates its band gap.", "check_against_measurements": {"summary": "Against measurements on chalcogenide films and glasses, this method's mean error, and its root-mean-square error in a change, were: density 3% low and 4% (32 cases, and 1 with no value); Young's modulus 14% low and 20% (32 cases); index 7% high and 11% (18 cases); dielectric constant κ 4% high and 24% (8 cases, and 2 with no value); Tauc gap 22% low and 29% (27 cases). Over amorphous materials of all sorts, they were 1% high and 2% for 50 bond lengths, and 1% high and 13% for 53 coordination numbers. Between like materials the Tauc gap did no better than predicting no change. There were too few cases to judge dielectric constant κ. No formation energy or thermal conductivity was compared. The check didn't have our DFT code's relaxation, spectra and levels, so the errors with those are untested.", "properties": {"density": {"bar": "met", "least_change_taken_as_resolved": "10%"}, "Young's modulus": {"bar": "missed, with an error in a change of 20%, against a bar of 13% and 44% for predicting no change", "least_change_taken_as_resolved": "22%"}, "refractive index": {"bar": "missed, with an error in a change of 11%, against a bar of 3.5% and 22% for predicting no change", "least_change_taken_as_resolved": "13%"}, "mean bond length": {"bar": "missed, with an error in a change of 2.7% among films, against a bar of 2% and 22% for predicting no change", "least_change_taken_as_resolved": "4%"}, "mean coordination number": {"bar": "missed, with an error in a change of 13% (15% among films), against a bar of 10% and 69% for predicting no change", "least_change_taken_as_resolved": "17%"}}, "failed": {"Tauc gap, between like materials": "an error in a change of 29%, against a bar of 9% and 24% for predicting no change"}}, "atoms_in_the_cell": {"Ge": 27, "Sb": 38, "Se": 32}, "density_g_per_cm3": 5.39, "youngs_modulus_gpa": null, "mean_coordination": 3.052, "mean_bond_length_angstrom": 2.632, "formation_energy_ev_per_atom": -0.023, "refractive_index": null, "tauc_gap_ev": 0.548, "bulk_modulus_gpa": null, "shear_modulus_gpa": null, "hse06_gap_between_levels_at_gamma_ev": 0.468, "failures": ["It gave no response to a field. As VASP had left it, its gap in r²SCAN is under 0.25 eV on the spectrum's finer mesh, which is too narrow for a finite field, and its response is left out."], "structure_from_the_learned_potential": {"cubic_cell_side_angstrom": 14.059, "positions_angstrom": {"Ge": [[7.683, 7.9, 2.255], [2.825, 5.214, 12.333], [11.28, 9.451, 4.394], [7.979, 5.492, 2.503], [0.97, 10.727, 10.802], [6.163, 12.345, 10.775], [4.445, 12.369, 1.326], [3.216, 11.478, 4.655], [6.358, 4.647, 4.186], [1.275, 1.54, 8.452], [11.339, 1.637, 8.156], [1.628, 2.354, 12.146], [5.316, 2.53, 3.29], [12.237, 9.633, 7.789], [9.045, 10.318, 4.446], [0.578, 9.005, 3.408], [1.507, 7.578, 7.141], [4.367, 5.75, 5.141], [8.25, 1.722, 1.563], [12.949, 9.572, 11.655], [7.537, 3.992, 6.28], [12.232, 13.62, 4.194], [5.428, 0.313, 0.197], [2.804, 12.767, 11.672], [13.077, 14.034, 11.721], [6.047, 10.958, 2.541], [3.91, 3.705, 6.403]], "Sb": [[9.397, 5.53, 9.452], [1.585, 4.003, 7.547], [6.47, 4.611, 12.362], [12.351, 4.878, 2.078], [8.589, 11.67, 2.214], [9.152, 9.339, 0.602], [13.402, 11.044, 4.618], [11.474, 7.593, 6.238], [2.453, 7.359, 10.8], [14.046, 6.881, 5.043], [8.5, 4.096, 0.34], [10.112, 2.416, 12.048], [12.064, 11.554, 1.79], [9.528, 11.225, 9.966], [13.436, 0.863, 6.636], [3.31, 1.666, 4.823], [0.375, 11.509, 0.244], [8.672, 11.756, 6.61], [11.205, 6.11, 13.774], [13.718, 3.575, 5.428], [4.81, 6.41, 9.4], [1.539, 3.267, 3.227], [0.857, 9.946, 8.146], [3.19, 13.642, 8.782], [5.729, 0.147, 7.348], [11.624, 8.704, 1.89], [13.707, 7.313, 12.822], [1.62, 12.348, 6.672], [1.201, 8.775, 0.737], [5.815, 2.946, 8.096], [0.412, 6.127, 9.098], [6.236, 8.491, 10.869], [4.303, 8.403, 13.134], [11.822, 11.6, 12.899], [11.399, 4.279, 7.803], [4.181, 7.845, 6.9], [12.239, 2.116, 1.009], [9.949, 3.129, 5.527]], "Se": [[8.156, 9.81, 8.268], [10.217, 5.604, 3.509], [3.578, 3.264, 11.116], [14.044, 2.265, 10.397], [5.598, 11.459, 4.838], [13.878, 12.692, 9.82], [7.805, 8.294, 4.605], [11.737, 4.408, 11.769], [11.244, 8.946, 9.979], [7.781, 11.212, 12.074], [7.46, 13.685, 9.311], [3.781, 11.213, 13.459], [4.959, 0.198, 11.853], [7.785, 0.178, 13.886], [5.427, 8.682, 1.828], [1.056, 4.17, 13.585], [7.849, 6.773, 12.279], [2.882, 9.185, 4.092], [8.288, 3.291, 10.35], [11.242, 11.837, 7.371], [4.526, 5.793, 13.967], [4.596, 10.919, 9.816], [1.587, 0.327, 13.339], [7.054, 0.912, 3.486], [9.487, 0.894, 6.891], [2.681, 5.703, 3.454], [13.804, 0.745, 2.643], [10.881, 0.52, 10.304], [2.612, 12.86, 2.747], [10.359, 1.116, 2.454], [7.771, 6.078, 7.472], [4.663, 2.461, 0.927]]}}, "structure_relaxed_by_dft": {"cubic_cell_side_angstrom": 14.108, "positions_angstrom": {"Ge": [[7.702, 7.933, 2.337], [2.742, 5.284, 12.301], [11.344, 9.348, 4.463], [7.981, 5.512, 2.5], [1.019, 10.84, 10.701], [6.193, 12.431, 10.864], [4.557, 12.433, 1.318], [3.294, 11.586, 4.659], [6.343, 4.653, 4.2], [1.342, 1.541, 8.523], [11.27, 1.592, 8.34], [1.575, 2.42, 12.198], [5.421, 2.501, 3.334], [12.243, 9.648, 7.874], [9.129, 10.282, 4.515], [0.628, 9.052, 3.523], [1.522, 7.554, 7.12], [4.279, 5.692, 5.061], [8.491, 1.774, 1.565], [13.054, 9.714, 11.676], [7.423, 4.016, 6.363], [12.316, 13.716, 4.448], [5.577, 0.321, 0.229], [2.762, 13.012, 11.945], [13.054, 0.008, 11.695], [6.107, 10.989, 2.549], [3.834, 3.687, 6.403]], "Sb": [[9.381, 5.606, 9.403], [1.403, 3.98, 7.423], [6.564, 4.569, 12.115], [12.317, 4.926, 1.806], [8.669, 11.654, 2.284], [9.206, 9.348, 0.692], [13.378, 11.039, 4.723], [11.621, 7.527, 6.332], [2.46, 7.476, 10.744], [0.026, 6.847, 5.003], [8.417, 4.145, 0.26], [10.308, 2.598, 12.546], [12.177, 11.558, 1.844], [9.552, 11.242, 10.075], [13.402, 0.8, 6.844], [3.389, 1.581, 4.85], [0.462, 11.564, 0.302], [8.693, 11.707, 6.693], [11.21, 6.296, 13.665], [13.592, 3.361, 5.356], [4.729, 6.384, 9.335], [1.459, 2.956, 3.276], [0.853, 10.0, 8.074], [3.296, 13.521, 8.895], [5.752, 0.142, 7.421], [11.707, 8.712, 1.918], [13.782, 7.464, 12.881], [1.717, 12.48, 6.682], [1.248, 8.795, 0.773], [5.696, 2.937, 8.17], [0.446, 6.097, 9.095], [6.185, 8.413, 10.804], [4.286, 8.344, 13.023], [11.917, 11.673, 13.029], [11.326, 4.214, 7.77], [4.203, 7.778, 6.807], [12.342, 2.253, 0.612], [9.809, 3.027, 5.591]], "Se": [[8.196, 9.789, 8.37], [10.258, 5.518, 3.398], [3.482, 3.281, 11.088], [14.061, 2.264, 10.43], [5.673, 11.653, 4.813], [13.817, 12.738, 9.796], [7.903, 8.251, 4.7], [11.682, 4.616, 11.688], [11.266, 9.009, 10.091], [7.728, 11.178, 12.156], [7.478, 13.806, 9.416], [3.798, 11.351, 13.496], [5.006, 0.256, 11.96], [7.934, 0.178, 13.994], [5.501, 8.758, 1.908], [0.994, 4.207, 13.64], [7.821, 6.834, 12.16], [2.933, 9.272, 4.174], [8.289, 3.448, 10.275], [11.245, 11.849, 7.471], [4.474, 5.9, 13.879], [4.638, 11.116, 9.727], [1.659, 0.518, 13.557], [7.344, 1.077, 3.571], [9.451, 0.815, 6.976], [2.616, 5.537, 3.37], [13.924, 0.513, 2.971], [10.819, 0.636, 10.53], [2.685, 12.933, 2.714], [10.673, 1.039, 2.172], [7.694, 6.147, 7.429], [4.814, 2.464, 0.974]]}}, "structure_as_vasp_had_left_it": {"cubic_cell_side_angstrom": 14.113, "positions_angstrom": {"Ge": [[7.726, 7.941, 2.335], [2.732, 5.274, 12.317], [11.364, 9.359, 4.463], [7.996, 5.515, 2.493], [1.025, 10.827, 10.717], [6.202, 12.448, 10.865], [4.559, 12.433, 1.317], [3.293, 11.587, 4.662], [6.357, 4.659, 4.198], [1.334, 1.547, 8.513], [11.274, 1.565, 8.33], [1.562, 2.406, 12.183], [5.418, 2.504, 3.341], [12.248, 9.651, 7.868], [9.144, 10.292, 4.523], [0.642, 9.041, 3.52], [1.531, 7.557, 7.128], [4.302, 5.711, 5.069], [8.479, 1.775, 1.578], [13.055, 9.702, 11.676], [7.44, 4.026, 6.367], [12.328, 13.736, 4.398], [5.566, 0.321, 0.226], [2.774, 12.987, 11.915], [13.048, 14.109, 11.712], [6.122, 11.003, 2.557], [3.847, 3.703, 6.408]], "Sb": [[9.394, 5.605, 9.424], [1.412, 3.994, 7.431], [6.542, 4.61, 12.104], [12.33, 4.906, 1.821], [8.69, 11.673, 2.287], [9.225, 9.365, 0.682], [13.41, 11.055, 4.702], [11.623, 7.523, 6.333], [2.447, 7.49, 10.773], [0.032, 6.838, 5.009], [8.409, 4.142, 0.244], [10.284, 2.559, 12.548], [12.212, 11.569, 1.843], [9.571, 11.253, 10.08], [13.414, 0.799, 6.816], [3.377, 1.594, 4.854], [0.486, 11.537, 0.27], [8.686, 11.713, 6.708], [11.183, 6.255, 13.682], [13.601, 3.388, 5.356], [4.745, 6.427, 9.373], [1.472, 3.005, 3.267], [0.853, 10.002, 8.083], [3.278, 13.553, 8.901], [5.746, 0.161, 7.421], [11.729, 8.711, 1.915], [13.763, 7.432, 12.868], [1.698, 12.492, 6.682], [1.247, 8.751, 0.755], [5.709, 2.958, 8.185], [0.443, 6.11, 9.114], [6.161, 8.479, 10.863], [4.244, 8.343, 13.098], [11.915, 11.669, 13.027], [11.337, 4.201, 7.788], [4.215, 7.802, 6.82], [12.342, 2.222, 0.629], [9.828, 3.035, 5.583]], "Se": [[8.195, 9.789, 8.389], [10.269, 5.523, 3.406], [3.475, 3.275, 11.084], [14.049, 2.261, 10.417], [5.675, 11.666, 4.823], [13.84, 12.74, 9.814], [7.916, 8.257, 4.704], [11.674, 4.582, 11.704], [11.273, 9.006, 10.08], [7.751, 11.208, 12.163], [7.485, 13.821, 9.408], [3.834, 11.344, 13.487], [5.007, 0.266, 11.957], [7.926, 0.17, 14.014], [5.518, 8.765, 1.911], [0.974, 4.182, 13.644], [7.819, 6.869, 12.179], [2.947, 9.265, 4.181], [8.283, 3.449, 10.303], [11.249, 11.855, 7.47], [4.464, 5.879, 13.908], [4.639, 11.128, 9.736], [1.633, 0.482, 13.522], [7.334, 1.072, 3.589], [9.455, 0.804, 6.947], [2.626, 5.576, 3.378], [13.925, 0.561, 2.92], [10.803, 0.611, 10.516], [2.677, 12.925, 2.708], [10.656, 1.015, 2.185], [7.71, 6.157, 7.441], [4.803, 2.462, 0.979]]}}, "notes_on_the_results": {"why_null": "Values of refractive_index that aren't known to be sound are left out. Values of youngs_modulus_gpa, bulk_modulus_gpa and shear_modulus_gpa that aren't known to be sound are left out."}, "run_times": ["melt and quench on a learned NEP in LAMMPS, and an anneal on PET-MAD-S 1.6, 6 runs (97 to 103 atoms): 1,210 to 2,367 s each on 4 vCPUs (AMD EPYC).", "r²SCAN+rVV10 relaxation in our DFT code, 6 runs (97 to 103 atoms): 95 to 261 s each on 8 vCPUs (AMD EPYC, Intel Xeon).", "r²SCAN optical spectrum and HSE06 levels in our DFT code, 6 runs (97 to 103 atoms): 105 to 283 s each on 16 vCPUs (AMD EPYC, Intel Xeon)."]}